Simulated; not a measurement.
{"formula": "AgCd2GaS4", "space_group": "I-42m", "property": "point defect", "of": {"defect": "Cd on Ga's site"}, "method": {"name": "r²SCAN supercell at one k-point, searched from several starting structures in PBEsol, corrected for its size, and set against HSE06's band edges", "program": "VASP 6.6.1, with our DFT code for the band edges and the permittivity, and pydefect 0.10.1 for the correction"}, "notes": ["Charges from +3 to −1 were calculated, in a supercell of 48 atoms whose images lie 10.7 Å apart. There, at one mean-value k-point, away from Γ, VASP relaxed 16 defect structures with PBEsol, and then, with r²SCAN, the best at each charge that the defect held. A relaxation stops, often at its first step in the second functional, once it is predicted to gain under 4 meV more in the first or 8 meV in the second, and that gain is counted. One that runs out of steps may have up to 50 meV left. The size correction (after Kumagai and Oba) uses a static permittivity of 9.0 to 9.2 by axis.", "The remaining notes are on the crystal's structure and ground state.", "r²SCAN puts Cu's and Ag's filled d levels too high, so such a compound's gap is typically 0.6 to 1.1 eV too narrow, and can close."], "caution": "Some of these results are doubtful; see the notes after them.", "values": {"host_band_gap_eV": 2.1, "stable_charges": [0, -1], "transition_levels": [{"charges": "0/-1", "above_valence_band_eV": 0.18, "below_conduction_band_eV": 1.92, "kind": "probably a shallow acceptor"}], "formation_energy_with_fermi_level_at_valence_band_top_eV": {"+1": 1.72, "0": 1.56, "-1": 1.74}, "formation_energy_with_fermi_level_in_mid_gap_eV": 0.69, "growth_for_these_energies": {"favours_the_defect": "most", "chemical_potentials_from_elements_at_0_K_eV": {"Cd": -1.58, "Ga": -2.29}, "in_equilibrium_with": ["solid CdS from the Materials Project", "solid AgGaS₂ from the Materials Project", "solid AgS₂ (structure by analogy)", "solid Ag₂S from the Materials Project"]}, "opposite_growth": {"chemical_potentials_from_elements_at_0_K_eV": {"Cd": -0.85, "Ga": -1.0}, "in_equilibrium_with": ["elemental Ag", "solid CdS from the Materials Project", "solid AgGaS₂ from the Materials Project", "solid CdGa₂S₄ from the Materials Project"], "adds_to_formation_energy_eV": 0.56}, "unpaired_electrons": {"0": 1, "-1": 0}}, "structure": {"cell": {"a": 5.829, "c": 11.036}, "sites": [["Ag", "2a", 0, 0, 0], ["Cd", "4d", 0, 0.5, 0.25], ["Ga", "2b", 0, 0, 0.5], ["S", "8i", 0.2292, 0.2292, 0.3834]], "relaxed_in": "r²SCAN", "starting_structure": "a calculated one from the Alexandria database"}, "ground_state": {"method": "r²SCAN", "program": "our DFT code", "energy_above_hull_meV_per_atom": 1, "magnetic_order": "none"}, "notes_on_the_results": {"notes": ["Aligned by the mean electrostatic potential, HSE06's valence-band top lies 0.46 eV below r²SCAN's, and its conduction-band bottom 0.21 eV above r²SCAN's, whose gap is 1.43 eV with the supercell's settings. Unless it is said below, a deep level stays put while those edges move, so its depth changes by that edge's shift.", "No positive state was found to be stable in the gap (though the crossing (+1/0) lies only 0.16 eV inside the valence band). At a charge of 0 the hole has a wide orbital made of the band's own states, so that hole's energy is counted from the valence-band top, and moves with it from r²SCAN to HSE06.", "At a charge of −1, it has 4 S at 2.52 Å, where Ga had 4 S at 2.29 Å. At a charge of 0, with one unpaired electron, it has 4 S at 2.52 Å, where Ga had 4 S at 2.29 Å.", "At a charge of +1 it or the atoms near it can rearrange, but the best such structure that was found misses being stable by 0.16 eV where it comes nearest: it has 4 S at 2.41 to 2.69 Å, where Ga had 4 S at 2.29 Å, and lies 0.8 Å off the site, and 2 S atoms have moved 0.8 to 1.0 Å off their sites, and two S have formed a bond of 2.13 Å.", "The following capture's numbers are only for information, and aren't settled, since a carrier has a wide orbital, which so small a cell confines. At a charge of 0 the defect can capture an electron from the conduction-band bottom, which frees 1.92 eV. The atoms then move, by 1.1 amu^½ Å in mass-weighted distance, and give 0.11 eV to phonons, so the emission peaks at 1.80 eV. Of that relaxation, 0.09 eV is the correction for the cell's size, mostly for the ions' polarisation beyond it. The motion and its forces are only those within the cell. They relax too little within the cell for the phonons' energy to be told from noise, but by a classical estimate the band is 0.18 eV wide at half its height at 300 K. As it came, that energy is 27 meV, for a Huang–Rhys factor of 4.2, which is only for information. The two states' parabolas cross 7.2 eV up, which is the classical barrier to capture without light. Any error in HSE06's gap passes into these energies.", "With the Fermi level less than 0.36 eV below the conduction-band bottom its energy is below zero, so it would form until it had pushed the Fermi level back.", "The level (0/−1) is probably shallow, since nearly all of its depth is the correction for the cell's size. Only the nearest neighbours are listed, so longer bonds may be left out.", "Another form of this crystal is 2 meV per atom lower, so this one may be unstable to a distortion that this supercell can't hold."], "on_the_method": {"known_error": "This sort of defect wasn't checked systematically, but donors' levels deeper than 0.1 eV were 0.4 eV from measured ones on average, and anion vacancies' 0.6 eV; formation energies were 0.5 eV off for Schottky and Frenkel pairs, nearly all in halides, and a like calculation of neutral oxygen vacancies was 0.8 eV off."}}, "run_times": {"this_property": ["Our DFT code, r²SCAN single point (8 atoms, 75 k-points): 6 s on 4 vCPUs (AMD EPYC).", "Our DFT code, HSE06 single point with band energies (8 atoms, 75 k-points, bands at 2 k-points): 48 s on 16 vCPUs (AMD EPYC).", "Our DFT code, r²SCAN single point with band energies (8 atoms, 5×5×5 k-mesh, bands at 4 k-points): 8 s on 4 vCPUs (AMD EPYC).", "Our DFT code, r²SCAN DFPT Γ-point phonons, permittivity and Born charges with their ground state (8 atoms, 147 k-points, further k-points of its own for the field's response): 43 s on 16 vCPUs (AMD EPYC).", "pydefect, finite-size charge corrections, 18 runs: 2 to 4 s each on 4 vCPUs (AMD EPYC), summing to 40 s.", "Its runs, timed or not, include those on the perfect crystal, and any on an element, but not those behind its hull of competing phases."]}}